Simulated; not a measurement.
{"formula": "Sr4N2Cl5", "space_group": "Immm", "property": "band gap", "method": {"name": "HSE06, without phonons or spin–orbit coupling", "program": "dft", "known_error": "We have no test on such magnets, and in our tests on 44 magnetic insulators of 3d metals HSE06 missed the measured gap by 0.7 eV on average."}, "notes": ["Whether the gap is direct is judged in the zone of the magnetic cell, which is twice as large as the crystal's primitive cell and folds its bands.", "The remaining notes are on the crystal's structure and ground state.", "r²SCAN+rVV10 can choose the wrong magnetic order, or give one to a crystal that really has none."], "values": {"band_gap_eV": 1.51, "gap_type": "indirect", "least_direct_gap_eV": 1.62, "sizes_of_the_largest_moments_within_atomic_spheres_μB": {"N": 0.18}}, "structure": {"cell": {"a": 4.119, "b": 7.594, "c": 17.122}, "sites": [["Sr", "4g", 0, 0.2858, 0], ["Sr", "4i", 0, 0, 0.3166], ["N", "4i", 0, 0, 0.4608], ["Cl", "2b", 0, 0.5, 0.5], ["Cl", "8l", 0, 0.2309, 0.1683]], "relaxed_in": "r²SCAN+rVV10", "starting_structure": "a calculated one, made by putting other elements into a structure from the Materials Project or the Crystallography Open Database and relaxing it with the learned potential PET-OMat"}, "ground_state": {"method": "r²SCAN+rVV10", "program": "dft", "energy_above_hull_meV_per_atom": 33, "band_gap_eV": 0.6, "magnetic_order": "antiferromagnetic"}, "run_times": {"this_property": ["HSE06 single point with band energies (22 atoms, 20 k-points, bands at 4 k-points, spin-polarised): 74 s on 32 vCPUs (Intel Xeon)."]}}